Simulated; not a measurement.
{"formula": "Zn4Ta2O9", "space_group": "P-1", "property": "effective masses", "method": {"name": "r²SCAN without spin–orbit coupling or phonons, as the bare bands' conductivity masses, averaged over each edge's carriers at 300 K", "program": "The DFT code and BoltzTraP2 26.3.1"}, "notes": ["A carrier's mass is the harmonic mean over directions.", "The distance to the next band is the least at one k-point, among the states within 0.1 eV of the edge.", "Spin–orbit coupling on its heavy atoms can change the masses markedly.", "Coordinates of k are in the reciprocal axes of the conventional cell.", "The remaining notes are on the crystal's structure and ground state.", "In a wide-gap oxide of Ti, V, Nb, Ta, Mo or W, the gap in r²SCAN is typically 0 to 15% below the measured edge of absorption, by our tests."], "caution": "Some of these results are doubtful; see the notes after them.", "structure": {"cell": {"a": 8.735, "b": 8.805, "c": 10.367, "alpha": 87.17, "beta": 87.34, "gamma": 61.31}, "sites": [["Zn", "2i", 0.0068, 0.258, 0.2308], ["Zn", "2i", 0.04, 0.3441, 0.5664], ["Zn", "2i", 0.1028, 0.561, 0.0585], ["Zn", "2i", 0.2215, 0.8006, 0.2571], ["Zn", "2i", 0.3283, 0.5955, 0.5453], ["Zn", "2i", 0.3394, 0.0641, 0.0695], ["Zn", "2i", 0.3611, 0.6738, 0.9613], ["Zn", "2i", 0.4283, 0.8951, 0.4522], ["Ta", "1a", 0, 0, 0], ["Ta", "1b", 0, 0, 0.5], ["Ta", "2i", 0.3068, 0.002, 0.7423], ["Ta", "2i", 0.3251, 0.3538, 0.2969], ["Ta", "2i", 0.3328, 0.3532, 0.8009], ["O", "2i", 0.0898, 0.0483, 0.3373], ["O", "2i", 0.0926, 0.7593, 0.9417], ["O", "2i", 0.0969, 0.056, 0.8372], ["O", "2i", 0.1166, 0.7537, 0.446], ["O", "2i", 0.1267, 0.4128, 0.9074], ["O", "2i", 0.1259, 0.4076, 0.4061], ["O", "2i", 0.218, 0.5631, 0.701], ["O", "2i", 0.2233, 0.9527, 0.5829], ["O", "2i", 0.2228, 0.2639, 0.1712], ["O", "2i", 0.2303, 0.9139, 0.078], ["O", "2i", 0.2378, 0.572, 0.2019], ["O", "2i", 0.2407, 0.2351, 0.6728], ["O", "2i", 0.4099, 0.0869, 0.8798], ["O", "2i", 0.4364, 0.4216, 0.9253], ["O", "2i", 0.442, 0.7668, 0.813], ["O", "2i", 0.4527, 0.4008, 0.4247], ["O", "2i", 0.4542, 0.7534, 0.3108], ["O", "2i", 0.4631, 0.0924, 0.3756]], "relaxed_in": "r²SCAN", "starting_structure": "a calculated one from the Materials Project"}, "values": {"electron_mass_mₑ": 3.5, "electron_masses_by_direction_mₑ": {"at 16° from the normal to the ab plane": 1.5, "at 18° from a": 7.6, "at 8° from the normal to the ac plane": 23}, "electron_density_of_states_mass_mₑ": 4.3, "effective_density_of_conduction_states_at_300_K_per_cm3": 2.2e+20, "conduction_bottom_at": "zone-boundary point k = (0.5, 0, 0)", "distance_to_the_next_conduction_band_eV": 0.16, "hole_mass_mₑ": 3.1, "hole_masses_by_direction_mₑ": {"at 25° from b": 1.9, "at 17° from [011]": 2.5, "at 3° from the normal to the bc plane": 20}, "hole_density_of_states_mass_mₑ": 3.7, "effective_density_of_valence_states_at_300_K_per_cm3": 1.8e+20, "valence_top_at": "zone-boundary point k = (0, 0.5, 0.5)", "distance_to_the_next_valence_band_eV": 0.1}, "ground_state": {"method": "r²SCAN", "program": "dft", "energy_above_hull_meV_per_atom": 29, "magnetic_order": "none"}, "notes_on_the_results": {"on_the_method": {"known_error": "We have no test on bands as narrow as its electrons' and holes', whose masses depend strongly on the functional, and whose real carriers often hop as small polarons."}}, "run_times": {"this_property": ["r²SCAN single point with band energies, 5 runs (60 atoms, 18 k-points): from 29 s (bands at 42 k-points) to 4.0 min (bands at 320 k-points) on 16 vCPUs (AMD EPYC), summing to 13 min.", "BoltzTraP2, band interpolation and Boltzmann transport (60 atoms, 11 bands, 567 irreducible k-points): 7 s on 4 vCPUs (AMD EPYC).", "Together these used 3.4 vCPU-hours."]}}